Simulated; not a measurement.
{"formula": "Mg2Pd2Pt4P", "space_group": "I4/mmm", "property": "relaxed structure and formation energy", "method": {"name": "r²SCAN", "program": "our DFT code", "known_error": "On alloys and other crystals with few anions or none in our tests, it missed measured formation enthalpies by 0.05 eV per atom and volumes by 1.5% on average. Its competing phases and elements may have used any of our builds. Put on one zero, their energies agreed within 0.13 meV per atom in nine of ten, but about one magnetic run in fifty ended in another state."}, "notes": ["A learned potential took the relaxation's first steps, and DFT finished it. No distortion of lower symmetry was looked for, except any that an order of spins or orbitals brings, so the crystal may be unstable against one.", "The values with spin–orbit coupling rest on a further run, with no atom moved. All the others leave it out. In our tests on six compounds, our DFT code and VASP differed by 0.01 eV per atom on average in the coupling's effect on the formation energy.", "The hull is built from a list of measured and predicted phases of these elements, in the same method. Most of those were relaxed by a learned potential and then loosely by DFT, which in a few left the potential's cell as it was.", "In our tests the cohesive energies of 22 transition metals missed by 0.4 eV per atom on average, and a compound carries its elements' errors in proportion.", "The states at the Fermi level are averaged over about 0.1 eV.", "Our list of phases has no other structure of this formula, so none was compared."], "caution": "Some of these results are doubtful; see the notes after them.", "values": {"formation_energy_eV_per_atom": -0.647, "energy_above_hull_meV_per_atom": 44, "cohesive_energy_eV_per_atom": 4.84, "band_gap_eV": 0.0, "states_at_fermi_level_per_eV_per_atom": 0.42, "unenhanced_sommerfeld_coefficient_mJ_per_K2_per_mol_of_atoms": 0.98, "density_g_per_cm3": 12.3, "volume_Å3_per_atom": 16.09, "magnetic_order": "none", "formation_energy_with_spin_orbit_eV_per_atom": -0.616, "band_gap_with_spin_orbit_eV": 0.0, "states_at_fermi_level_with_spin_orbit_per_eV_per_atom": 0.4, "dimensions_of_bonding": 3, "is_polar": false, "nearest_neighbours_Å": {"Pt–P": 2.21, "Pd–P": 2.22, "Mg–Pd": 2.94}, "neighbours": {"Mg": "4 Pd at 2.94 Å and 8 Pt at 2.96 Å [cuboctahedron]", "Pd": "1 P at 2.22 Å, 4 Pt at 2.78 Å and 4 Mg at 2.94 Å", "Pt": "1 P at 2.21 Å, 2 Pt at 2.75 Å, 2 Pd at 2.78 Å and 4 Mg at 2.96 Å", "P": "4 Pt at 2.21 Å and 2 Pd at 2.22 Å [PPt₄Pd₂ octahedron]"}, "shortest_distances_of_other_pairs_Å": {"Pd–Pd": 3.97}, "lowest_mixture_of_other_formulas": [{"formula": "MgPt5P", "space_group": "P4/mmm", "share_of_atoms": 0.467, "formation_energy_eV_per_atom": -0.643, "structure_is_from": "the Materials Project"}, {"formula": "MgPd5P", "space_group": "P4/mmm", "share_of_atoms": 0.311, "formation_energy_eV_per_atom": -0.608, "structure_is_from": "the Materials Project"}, {"formula": "MgPt", "space_group": "P4/mmm", "share_of_atoms": 0.222, "formation_energy_eV_per_atom": -0.912, "structure_is_by_analogy": true}], "energy_above_that_mixture_meV_per_atom": 44}, "structure": {"cell": {"a": 5.867, "c": 8.415}, "sites": [["Mg", "4d", 0, 0.5, 0.25], ["Pd", "4e", 0, 0, 0.2642], ["Pt", "8h", 0.2661, 0.2661, 0], ["P", "2a", 0, 0, 0]], "relaxed_in": "r²SCAN", "before_relaxation": {"source": "a calculated one from the Alexandria database", "space_group": "I4/mmm", "cell": {"a": 5.905, "c": 8.512}, "sites": [["Mg", "4d", 0, 0.5, 0.25], ["Pd", "4e", 0, 0, 0.2638], ["Pt", "8h", 0.2666, 0.2666, 0], ["P", "2a", 0, 0, 0]]}}, "notes_on_the_results": {"notes": ["In a separate calculation of its elastic constants at 0 K, a strain lowered the structure's energy, so it came out mechanically unstable. These values are for it undistorted.", "The formation energy is relative to hcp Mg, fcc Pd (ferromagnetic in r²SCAN, unlike the real metal; the moments lower that metal by about 10 meV per Pd atom), fcc Pt and black P (measured enthalpies usually start from red P or else from white P, which lies higher).", "No lower state came from starting with parallel or opposed spins."]}, "run_times": {"relaxation_and_ground_state": ["The learned potential PET-MAD, first guess at the structure, which DFT may not use (9 atoms): 13 s on 4 vCPUs (AMD EPYC).", "Our DFT code, r²SCAN single point, 9 runs: from 6 s (9 atoms, 6×6×6 k-mesh, light settings) to 30 s (18 atoms, 108 k-points, spin-polarised, light settings) on 4 vCPUs (AMD EPYC), summing to 2.4 min.", "Our DFT code, r²SCAN single point, 2 runs (18 atoms, 108 k-points, spin-polarised, light settings): 11 to 12 s each on 16 vCPUs (AMD EPYC).", "Our DFT code, r²SCAN relaxation (9 atoms, 245 k-points, 5 steps): 15 s on 4 vCPUs (AMD EPYC).", "Our DFT code, r²SCAN relaxation (9 atoms, 600 k-points, 4 steps): 8 s on 16 vCPUs (AMD EPYC).", "Our DFT code, r²SCAN single point with band energies (9 atoms, 7×7×7 k-mesh, bands at 145 k-points): 9 s on 16 vCPUs (AMD EPYC).", "Our DFT code, r²SCAN single point with density of states (9 atoms, 5×5×5 k-mesh, 10×10×10 k-mesh for the density of states): 15 s on 4 vCPUs (AMD EPYC).", "Our DFT code, r²SCAN+SOC single point with density of states (9 atoms, 5×5×5 k-mesh, 10×10×10 k-mesh for the density of states): 15 s on 16 vCPUs (AMD EPYC).", "Together these used 27 vCPU-minutes."]}}